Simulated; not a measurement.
{"title": "As (second layer) + Si (top layer) → As (top layer) + Si (second layer), on Si(001)-2×1", "sort": "direct exchange between the top two layers", "process": "epitaxy on Si from the vapour, or its doping, pretreatment or contamination", "equation": "As (second layer) + Si (top layer) → As (top layer) + Si (second layer)", "surface": "Si(001)-2×1: rows of dimers, eight to a cell. It is clean.", "series": [{"series": "direct exchange between the top two layers, as the dopant changes (crystal: Si; face: (001)-2×1; cover: none)", "what_changes": "the dopant", "here": "As"}, {"series": "direct exchange between the top two layers, as the crystal changes (dopant: As; face: (001)-2×1; cover: none)", "what_changes": "the crystal", "here": "Si"}, {"series": "direct exchange between the top two layers, as the strain changes (dopant: As; crystal: Si; face: (001)-2×1; cover: none)", "what_changes": "the strain", "here": "none"}, {"series": "direct exchange between the top two layers, as the top layers change (dopant: As; crystal: Si; face: (001)-2×1; cover: none)", "what_changes": "the top layers", "here": "the crystal's own"}], "method": {"slab": "The slab has 7 atomic layers, and was built at the bulk's r²SCAN+rVV10 lattice constants. Its lowest two layers are held, as is the underside's ending of H. The top's reconstruction and cover were chosen, and weren't tested against others. For this record DFT relaxed all but the 64 held atoms of the slab's 144 (Si₁₁₁AsH₃₂), in a periodic cell of 15.37 by 15.37 Å at 90° (2.36 nm²) that is 22.5 Å high.", "dft": "Plane-wave PAW DFT in our DFT code, with a cutoff of 510 eV (around which the plane waves fade out), the single k-point (0.25, 0.25), Gaussian smearing of 0.02 eV and a dipole correction. Structures were converged on r²SCAN+rVV10's own forces, to 0.03 eV/Å unless a doubt says otherwise, by our optimiser, in which a learned potential only chooses the next point. Each energy is then a single point with a search for lower electronic states, magnetic ones included. The values in HSE06-D3(BJ), rev-vdW-DF2 and RPBE are such single points on r²SCAN+rVV10's structures, and not those methods' own minima or saddles. RPBE has no dispersion term, so can put a state that dispersion binds, as it does a large adsorbed molecule, far too high.", "search": "Paths were searched with the potential PET-MAD (PET-MAD-S 1.6, learned from r²SCAN without spin), with D3(BJ) added. It relaxed 48 chains of images to 2 given ends, and found 48 paths, repeats included. 4 of the lowest paths were then tried in DFT. The record gives one that runs downhill from the gas if there is one, and otherwise the lowest, preferring those without side reactions. Each saddle has a negative curvature in DFT, and was followed down on both sides. A lower path, or another reaction altogether, may exist.", "zero_point_terms": "They are harmonic, from the vibrations of 7 atoms at and around the reacting bonds, with all the others held. Each is for r²SCAN+rVV10's own states, and needn't suit a method whose value is between others.", "warnings": "The optimiser's points go through the program's interface for dynamics, which can warn of a trajectory's energy whenever the search jumps to an unrelated structure. A real change of electronic state at a given structure shows against its single point, and is then listed as a doubt."}, "known_errors": ["This sort of step hasn't been checked against measurements. Where 17 of our saddles' energies from the gas were set against experiments, mostly for small molecules on silicon and metals, r²SCAN+rVV10 was off by 0.38 eV on average (70% of their mean size), and too low in 16. On the same structures the error was 0.30 eV (55%) in rev-vdW-DF2, 0.28 eV (51%) in RPBE.", "In 94 random steps of this kind, a second search with two to four times the tries found a path more than 0.1 eV lower, or one with no barrier, in 6, where barriers averaged 1.0 eV. Six slower ones hadn't ended, and neither search can find a mechanism that wasn't among its routes.", "On our structures, mostly of non-metals, VASP's single points repeated 133 of r²SCAN+rVV10's barriers to 0.008 eV on average (1% of their mean size), and 159 reaction energies to 0.012 eV (1%). A finer k-mesh moved such values by under 0.01 eV on average (under 1%), and by 0.17 eV at most.", "Energies are electronic ones, extrapolated to no smearing, with no zero-point, thermal or entropy terms and no spin–orbit coupling. They hold for this slab and coverage, and the slab's size wasn't varied for this case."], "doubts": ["Some of these results are doubtful; see the notes after them."], "reacting_bonds": {"site_and_mechanism": "the two bonded atoms swap places directly, with no adatom or vacancy to help"}, "outcome": "7 saddles were found on the path.", "values": [{"quantity": "barrier", "definition": "The energy of saddle 5 less that of the surface before the step. It's the path's largest rise from a minimum to a later saddle.", "eV": {"r²SCAN+rVV10": 1.07, "HSE06-D3(BJ)": 1.3, "rev-vdW-DF2": 1.07, "RPBE": 1.02}, "agreement": "The slab's 3 methods with dispersion span 0.23 eV, or 21% of r²SCAN+rVV10's value.", "zero_point_term_to_add_eV": {"r²SCAN+rVV10": -0.03}}, {"quantity": "reverse barrier", "definition": "The energy of saddle 5 less that of the path's end. It's the largest such rise on the way back from the path's end.", "eV": {"r²SCAN+rVV10": 2.07, "HSE06-D3(BJ)": 2.25, "rev-vdW-DF2": 1.91, "RPBE": 1.89}, "agreement": "The slab's 3 methods with dispersion span 0.34 eV, or 16% of r²SCAN+rVV10's value.", "zero_point_term_to_add_eV": {"r²SCAN+rVV10": -0.04}}, {"quantity": "reaction energy", "definition": "The energy of the path's end less that of the surface before the step. It's negative where the step releases energy. The product is the minimum in which this path ends, and may not be the lowest.", "eV": {"r²SCAN+rVV10": -1.0, "HSE06-D3(BJ)": -0.95, "rev-vdW-DF2": -0.83, "RPBE": -0.87}, "agreement": "The slab's 3 methods with dispersion agree on the sign, and span 0.17 eV, or 17% of r²SCAN+rVV10's value. RPBE, without dispersion, has the same sign as r²SCAN+rVV10.", "zero_point_term_to_add_eV": {"r²SCAN+rVV10": 0.02}}], "rate_constants": {"about": "log₁₀ of rates in s⁻¹ over one saddle at one site, by harmonic transition-state theory. Each takes its method's energies, and r²SCAN+rVV10's quantum vibrations of the atoms that the zero-point terms cover, with those under 50 cm⁻¹ raised to that. The spread is that of the methods with dispersion. It isn't the whole error, since tunnelling, other paths, anharmonic motion and the other atoms' entropy are left out. None is given where a barrier is too low for the theory, or from a molecule that the method binds by under 3kT. They haven't been checked against measurements, and aren't rates of growth or etching.", "tables": [{"of": "From the surface before the step over saddle 5.", "rates": [{"celsius": 400, "log10_per_second": {"r²SCAN+rVV10": 5.3, "HSE06-D3(BJ)": 3.6, "rev-vdW-DF2": 5.3, "RPBE": 5.6}, "spread_in_decades": 1.7}, {"celsius": 600, "log10_per_second": {"r²SCAN+rVV10": 7.1, "HSE06-D3(BJ)": 5.8, "rev-vdW-DF2": 7.1, "RPBE": 7.4}, "spread_in_decades": 1.3}, {"celsius": 800, "log10_per_second": {"r²SCAN+rVV10": 8.3, "HSE06-D3(BJ)": 7.2, "rev-vdW-DF2": 8.2, "RPBE": 8.5}, "spread_in_decades": 1.1}, {"celsius": 1000, "log10_per_second": {"r²SCAN+rVV10": 9.1, "HSE06-D3(BJ)": 8.1, "rev-vdW-DF2": 9.0, "RPBE": 9.2}, "spread_in_decades": 1.0}]}, {"of": "Backwards from the path's end over saddle 5.", "rates": [{"celsius": 400, "log10_per_second": {"r²SCAN+rVV10": -1.8, "HSE06-D3(BJ)": -3.1, "rev-vdW-DF2": -0.6, "RPBE": -0.5}, "spread_in_decades": 2.5}, {"celsius": 600, "log10_per_second": {"r²SCAN+rVV10": 1.7, "HSE06-D3(BJ)": 0.7, "rev-vdW-DF2": 2.7, "RPBE": 2.8}, "spread_in_decades": 2.0}, {"celsius": 800, "log10_per_second": {"r²SCAN+rVV10": 4.0, "HSE06-D3(BJ)": 3.1, "rev-vdW-DF2": 4.7, "RPBE": 4.8}, "spread_in_decades": 1.6}, {"celsius": 1000, "log10_per_second": {"r²SCAN+rVV10": 5.5, "HSE06-D3(BJ)": 4.8, "rev-vdW-DF2": 6.1, "RPBE": 6.2}, "spread_in_decades": 1.3}]}]}, "notes": ["HSE06-D3(BJ)'s values are less sure, since the program warned of the surface before the step, saddle 1, saddle 2, saddle 3, saddle 4, saddle 5, intermediate 5, saddle 6, intermediate 6, saddle 7 and the path's end (dispersion reference change, gap may close)."], "states": {"about": "All of these are r²SCAN+rVV10's, unless a key names another method. An atom's number is its place in the cell, and a bonded neighbour is any atom within about 1.3 times the sum of the covalent radii, which at a saddle can be a mere contact. Energies count from the surface before the step, with any arriving gas far away. An imaginary wavenumber is from DFT's curvature along a direction that the optimiser's model gave, so its size is a lower limit. Bader's charges are left out where their basins were doubtful, and on a slab with covalent bonds between like atoms, where their signs can mislead. Löwdin's are on another scale, and are too positive by the electrons that their orbitals miss, as their mean shows. Atoms' moments are Hirshfeld's. A slab's gap and edges are those of the whole thin slab at its k-points, surface states and underside included, so they aren't the material's own. Those points omit Γ, so they can overstate even the slab's gap, and serve only to compare states. The dipole is the whole cell's, and is positive where its positive end is on top.", "in_order": [{"state": "the surface before the step", "is": "a minimum", "energy_eV": 0.0, "bonded_neighbours_Å": {"As23": "Si11 2.38, Si39 2.41, Si38 2.45, Si7 2.50", "Si11": "Si27 2.30, Si12 2.32, As23 2.38"}, "loewdin_charges_e": {"As23": 0.03, "Si11": 0.25, "mean of all atoms": 0.04}, "moments_muB": {"cell": 1.0, "Si8": 0.24, "Si11": 0.12, "Si3": 0.11}, "gap_eV": {"r²SCAN+rVV10": 0.23, "HSE06-D3(BJ)": 0.38}, "band_edges_from_the_vacuum_eV": {"r²SCAN+rVV10": {"highest_filled": -4.98, "lowest_empty": -4.75}, "HSE06-D3(BJ)": {"highest_filled": -4.93, "lowest_empty": -4.55}}, "dipole_e_Å": -0.38}, {"state": "the path's start", "is": "a minimum", "energy_eV": 0.0}, {"state": "saddle 1", "is": "a saddle", "energy_eV": 0.8, "imaginary_wavenumber_per_cm": 122, "bonded_neighbours_Å": {"As23": "Si11 2.34, Si7 2.39, Si38 2.44", "Si11": "As23 2.34, Si27 2.37, Si12 2.39, Si39 2.53"}, "loewdin_charges_e": {"As23": -0.02, "Si11": 0.19, "mean of all atoms": 0.04}, "moments_muB": {"cell": 1.0, "As23": 0.3}, "gap_eV": {"r²SCAN+rVV10": 0.26, "HSE06-D3(BJ)": 0.55}, "dipole_e_Å": -0.39, "other_bonds_since_the_reactants": "Si11–Si39 formed, and As23–Si39 parted"}, {"state": "intermediate 1", "is": "a minimum", "energy_eV": 0.24, "other_bonds_since_the_reactants": "Si11–Si39 formed, and As23–Si39 parted"}, {"state": "saddle 2", "is": "a saddle", "energy_eV": 1.04, "imaginary_wavenumber_per_cm": 55, "bonded_neighbours_Å": {"As23": "Si7 2.25, Si11 2.37", "Si11": "As23 2.37, Si39 2.41, Si27 2.49, Si38 2.53, Si12 2.86"}, "loewdin_charges_e": {"As23": -0.1, "Si11": 0.14, "mean of all atoms": 0.04}, "moments_muB": {"cell": 1.0, "Si8": 0.33, "As23": 0.19, "Si12": 0.15}, "gap_eV": {"r²SCAN+rVV10": 0.44, "HSE06-D3(BJ)": 0.69}, "dipole_e_Å": -0.26, "other_bonds_since_the_reactants": "Si11–Si38 and Si11–Si39 formed, and As23–Si38 and As23–Si39 parted"}, {"state": "intermediate 2", "is": "a minimum", "energy_eV": 1.03, "other_bonds_since_the_reactants": "Si11–Si38 and Si11–Si39 formed, and Si11–Si12, As23–Si38 and As23–Si39 parted"}, {"state": "saddle 3", "is": "a saddle", "energy_eV": 1.06, "imaginary_wavenumber_per_cm": 27, "bonded_neighbours_Å": {"As23": "Si7 2.32, Si11 2.37", "Si11": "As23 2.37, Si39 2.43, Si38 2.45, Si27 2.52"}, "loewdin_charges_e": {"As23": -0.05, "Si11": 0.14, "mean of all atoms": 0.04}, "moments_muB": {"cell": 1.0, "As23": 0.58}, "gap_eV": {"r²SCAN+rVV10": 0.56, "HSE06-D3(BJ)": 0.89}, "dipole_e_Å": -0.25, "other_bonds_since_the_reactants": "Si11–Si38 and Si11–Si39 formed, and Si11–Si12, As23–Si38 and As23–Si39 parted"}, {"state": "intermediate 3", "is": "a minimum", "energy_eV": 0.86, "other_bonds_since_the_reactants": "Si11–Si38, Si11–Si39, Si12–As23 and Si12–Si39 formed, and As23–Si38 and As23–Si39 parted"}, {"state": "saddle 4", "is": "a saddle", "energy_eV": 0.9, "imaginary_wavenumber_per_cm": 108, "bonded_neighbours_Å": {"As23": "Si11 2.38, Si7 2.41, Si12 2.50", "Si11": "As23 2.38, Si39 2.39, Si38 2.42, Si27 2.51, Si12 2.90"}, "loewdin_charges_e": {"As23": -0.04, "Si11": 0.15, "mean of all atoms": 0.04}, "moments_muB": {"cell": -1.0, "Si7": -0.36, "Si15": -0.34, "Si16": 0.31}, "gap_eV": {"r²SCAN+rVV10": 0.24, "HSE06-D3(BJ)": 0.47}, "dipole_e_Å": -0.23, "other_bonds_since_the_reactants": "Si11–Si38, Si11–Si39, Si12–As23 and Si12–Si39 formed, and As23–Si38 and As23–Si39 parted"}, {"state": "intermediate 4", "is": "a minimum", "energy_eV": 0.8, "other_bonds_since_the_reactants": "Si11–Si38, Si11–Si39, Si12–As23 and Si12–Si39 formed, and As23–Si38 and As23–Si39 parted"}, {"state": "saddle 5", "is": "a saddle", "energy_eV": 1.07, "imaginary_wavenumber_per_cm": 118, "bonded_neighbours_Å": {"As23": "Si11 2.36, Si12 2.46, Si7 2.51", "Si11": "Si39 2.34, Si38 2.41, Si7 2.49, As23 2.36"}, "loewdin_charges_e": {"As23": -0.02, "Si11": 0.13, "mean of all atoms": 0.04}, "moments_muB": {"cell": 1.0, "Si3": 0.43, "Si8": 0.4, "Si4": -0.34}, "gap_eV": {"r²SCAN+rVV10": 0.4, "HSE06-D3(BJ)": 0.72}, "dipole_e_Å": -0.15, "other_bonds_since_the_reactants": "Si7–Si11, Si11–Si38, Si11–Si39, Si12–As23 and Si12–Si39 formed, and Si11–Si12, Si11–Si27, As23–Si38 and As23–Si39 parted"}, {"state": "intermediate 5", "is": "a minimum", "energy_eV": -0.86, "bonded_neighbours_Å": {"As23": "Si27 2.40, Si11 2.43, Si12 2.43", "Si11": "Si39 2.33, Si7 2.38, Si38 2.39, As23 2.43"}, "loewdin_charges_e": {"As23": -0.09, "Si11": 0.14, "mean of all atoms": 0.04}, "moments_muB": {"cell": 1.0, "Si12": 0.57, "Si3": 0.48, "Si4": -0.47}, "gap_eV": {"r²SCAN+rVV10": 0.54, "HSE06-D3(BJ)": 0.88}, "dipole_e_Å": -0.27, "other_bonds_since_the_reactants": "Si7–Si11, Si11–Si38, Si11–Si39, Si12–As23 and As23–Si27 formed, and Si7–As23, Si11–Si12, Si11–Si27, As23–Si38 and As23–Si39 parted"}, {"state": "saddle 6", "is": "a saddle", "energy_eV": -0.83, "imaginary_wavenumber_per_cm": 152, "bonded_neighbours_Å": {"As23": "Si27 2.40, Si11 2.43, Si12 2.44", "Si11": "Si39 2.33, Si7 2.38, Si38 2.39, As23 2.43"}, "loewdin_charges_e": {"As23": -0.09, "Si11": 0.14, "mean of all atoms": 0.04}, "moments_muB": {"cell": 1.0, "Si12": 0.57, "Si4": -0.34, "Si3": 0.33}, "gap_eV": {"r²SCAN+rVV10": 0.42, "HSE06-D3(BJ)": 0.73}, "dipole_e_Å": -0.28, "other_bonds_since_the_reactants": "Si7–Si11, Si11–Si38, Si11–Si39, Si12–As23 and As23–Si27 formed, and Si7–As23, Si11–Si12, Si11–Si27, As23–Si38 and As23–Si39 parted"}, {"state": "intermediate 6", "is": "a minimum", "energy_eV": -0.91, "bonded_neighbours_Å": {"As23": "Si27 2.40, Si11 2.43, Si12 2.44", "Si11": "Si39 2.33, Si7 2.38, Si38 2.39, As23 2.43"}, "loewdin_charges_e": {"As23": -0.09, "Si11": 0.14, "mean of all atoms": 0.04}, "moments_muB": {"cell": 1.0, "Si12": 0.57}, "gap_eV": {"r²SCAN+rVV10": 0.51, "HSE06-D3(BJ)": 0.86}, "dipole_e_Å": -0.32, "other_bonds_since_the_reactants": "Si7–Si11, Si11–Si38, Si11–Si39, Si12–As23 and As23–Si27 formed, and Si7–As23, Si11–Si12, Si11–Si27, As23–Si38 and As23–Si39 parted"}, {"state": "saddle 7", "is": "a saddle", "energy_eV": -0.89, "imaginary_wavenumber_per_cm": 115, "bonded_neighbours_Å": {"As23": "Si27 2.41, Si11 2.43, Si12 2.44", "Si11": "Si39 2.33, Si7 2.39, Si38 2.39, As23 2.43"}, "loewdin_charges_e": {"As23": -0.1, "Si11": 0.14, "mean of all atoms": 0.04}, "moments_muB": {"cell": 1.0, "Si12": 0.56, "Si16": -0.25, "Si15": 0.25}, "gap_eV": {"r²SCAN+rVV10": 0.45, "HSE06-D3(BJ)": 0.76}, "dipole_e_Å": -0.29, "other_bonds_since_the_reactants": "Si7–Si11, Si11–Si38, Si11–Si39, Si12–As23 and As23–Si27 formed, and Si7–As23, Si11–Si12, Si11–Si27, As23–Si38 and As23–Si39 parted"}, {"state": "the path's end", "is": "a minimum", "energy_eV": -1.0, "bonded_neighbours_Å": {"As23": "Si12 2.42, Si27 2.43, Si11 2.43", "Si11": "Si39 2.33, Si38 2.39, Si7 2.39, As23 2.43"}, "loewdin_charges_e": {"As23": -0.1, "Si11": 0.14, "mean of all atoms": 0.04}, "moments_muB": {"cell": 1.0, "Si12": 0.56}, "gap_eV": {"r²SCAN+rVV10": 0.6, "HSE06-D3(BJ)": 0.96}, "dipole_e_Å": -0.32, "other_bonds_since_the_reactants": "Si7–Si11, Si11–Si38, Si11–Si39, Si12–As23 and As23–Si27 formed, and Si7–As23, Si11–Si12, Si11–Si27, As23–Si38 and As23–Si39 parted"}]}, "structures": {"about": "Positions in Å of the reacting groups and the atoms that hold them, with the vacuum along +z. The slab is periodic in its plane, so two bonded atoms may be printed a cell apart. The minima and saddles are r²SCAN+rVV10's.", "the path's start": "Si7 8.34 3.84 15.31; Si11 8.72 7.79 14.45; Si12 10.90 7.66 15.24; As23 7.81 5.71 13.74; Si27 7.76 9.77 13.80; Si38 5.71 5.78 12.49; Si39 9.68 5.74 12.23", "saddle 1": "Si7 8.38 3.65 15.30; Si11 8.75 7.43 14.18; Si12 10.86 7.61 15.28; As23 7.34 5.57 14.33; Si27 7.82 9.55 13.69; Si38 5.69 5.71 12.53; Si39 9.68 5.97 12.34", "saddle 2": "Si7 8.50 3.67 14.92; Si11 7.87 6.78 13.81; Si12 10.43 7.55 14.80; As23 6.93 5.23 15.34; Si27 7.72 9.26 13.66; Si38 5.84 5.89 12.58; Si39 9.62 5.91 12.41", "saddle 3": "Si7 8.68 3.88 14.79; Si11 7.76 6.74 13.78; Si12 10.46 7.50 14.86; As23 7.70 5.67 15.90; Si27 7.71 9.26 13.64; Si38 5.81 5.91 12.55; Si39 9.62 5.90 12.45", "saddle 4": "Si7 9.05 3.89 15.16; Si11 7.74 6.76 13.67; Si12 10.49 7.15 14.53; As23 8.58 6.16 15.82; Si27 7.69 9.26 13.55; Si38 5.76 5.90 12.58; Si39 9.58 5.97 12.37", "saddle 5": "Si7 8.73 4.17 14.73; Si11 7.88 6.25 13.67; Si12 10.51 7.32 14.68; As23 8.60 6.37 15.91; Si27 7.66 9.28 13.73; Si38 5.78 5.86 12.55; Si39 9.73 5.85 12.27", "saddle 6": "Si7 8.25 3.90 15.23; Si11 7.84 5.75 13.78; Si12 10.72 7.71 14.90; As23 8.30 7.66 15.21; Si27 7.82 9.50 13.75; Si38 5.78 5.78 12.57; Si39 9.58 5.78 12.24", "saddle 7": "Si7 8.28 3.90 15.23; Si11 7.84 5.74 13.78; Si12 10.70 7.67 14.90; As23 8.28 7.65 15.22; Si27 7.81 9.50 13.76; Si38 5.78 5.78 12.57; Si39 9.58 5.78 12.24", "the path's end": "Si7 8.28 3.89 15.20; Si11 7.83 5.75 13.78; Si12 10.65 7.69 14.91; As23 8.24 7.69 15.19; Si27 7.83 9.62 13.78; Si38 5.78 5.78 12.56; Si39 9.58 5.78 12.25"}, "notes_on_the_results": {"doubts": ["In at least one state a bare dimer is flat, with opposed spins, where the clean face's are buckled. "]}, "run_times": ["r²SCAN+rVV10 relaxation in our DFT code, with the learned potential PET-MAD choosing the steps, 6 runs (144 atoms): 183 to 772 s each on 16 vCPUs (AMD EPYC).", "r²SCAN+rVV10 single point in our DFT code, with a search for lower electronic states, 21 runs (144 atoms): 108 to 1,254 s each on 16 vCPUs (AMD EPYC, AMD EPYC 9755, Intel Xeon, Intel Xeon 6975P-C).", "search for the step's paths with the learned potential PET-MAD and D3(BJ), 2 runs (144 atoms): 3,475 to 9,812 s each on 16 vCPUs (AMD EPYC, Intel Xeon).", "r²SCAN+rVV10 search for saddles and their ends in our DFT code, with the learned potential PET-MAD choosing the steps, 2 runs (144 atoms): 14,155 to 35,482 s each on 16 vCPUs (AMD EPYC).", "search for the lowest product with the learned potential PET-MAD and D3(BJ) (144 atoms): 68 s on 16 vCPUs (Intel Xeon).", "rev-vdW-DF2 single point in our DFT code, with a search for lower electronic states, 2 runs (144 atoms): 186 to 353 s each on 16 vCPUs (AMD EPYC).", "RPBE single point in our DFT code, with a search for lower electronic states, 2 runs (144 atoms): 114 to 158 s each on 16 vCPUs (AMD EPYC).", "HSE06-D3(BJ) single point in our DFT code, with a search for lower electronic states, 2 runs (144 atoms): 19 to 25 s each on one H200.", "r²SCAN+rVV10 force constants by finite differences in our DFT code, 12 runs (144 atoms): 876 to 2,682 s each on 16 vCPUs (AMD EPYC, Intel Xeon).", "rev-vdW-DF2 single points on 10 structures in our DFT code, with a search for lower electronic states (144 atoms): 1,343 s on 16 vCPUs (AMD EPYC).", "RPBE single points on 10 structures in our DFT code, with a search for lower electronic states (144 atoms): 1,498 s on 16 vCPUs (Intel Xeon).", "HSE06-D3(BJ) single points on 10 structures in our DFT code, with a search for lower electronic states (144 atoms): 12,867 s on 16 vCPUs (Intel Xeon)."]}